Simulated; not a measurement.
{"formula": "Rh2Pt5Cu2", "space_group": "C2/m", "property": "relaxed structure and formation energy", "method": {"name": "r²SCAN", "program": "dft", "known_error": "On alloys and other crystals with few anions or none in our tests, it missed measured formation enthalpies by 0.05 eV per atom and volumes by 1.5% on average. Its competing phases and elements may have used any of our builds. Put on one zero, their energies agreed within 0.13 meV per atom in nine of ten, but about one magnetic run in fifty ended in another state."}, "notes": ["A learned potential took the relaxation's first steps, and DFT finished it. No distortion of lower symmetry was looked for, except any that an order of spins or orbitals brings, so the crystal may be unstable against one.", "The values with spin–orbit coupling rest on a further run, with no atom moved and the spins started along c. All the others leave it out.", "The hull is built from a list of measured and predicted phases of these elements, in the same method. Most of those were relaxed by a learned potential and then loosely by DFT, which in a few left the potential's cell as it was.", "In our tests the cohesive energies of 22 transition metals missed by 0.4 eV per atom on average, and a compound carries its elements' errors in proportion.", "The states at the Fermi level are averaged over about 0.1 eV.", "A label such as Pt1 counts that element's sites, in the structure's order.", "The formation energy is relative to fcc Rh, fcc Pt and fcc Cu.", "Our list of phases has no other structure of this formula, so none was compared.", "The magnetic orders were compared without spin–orbit coupling, which is strong on Rh, and can change which is lowest."], "caution": "Some of these results are doubtful; see the notes after them.", "values": {"formation_energy_eV_per_atom": -0.053, "energy_above_hull_meV_per_atom": 63, "cohesive_energy_eV_per_atom": 5.28, "band_gap_eV": 0.0, "states_at_fermi_level_per_eV_per_atom": 1.17, "unenhanced_sommerfeld_coefficient_mJ_per_K2_per_mol_of_atoms": 2.77, "density_g_per_cm3": 16.99, "volume_Å3_per_atom": 14.21, "magnetic_order": "antiferromagnetic", "kind_of_order_is_decided_in_this_method": true, "net_moment_μB_per_formula_unit": 0.0, "formation_energy_with_spin_orbit_eV_per_atom": -0.052, "band_gap_with_spin_orbit_eV": 0.0, "states_at_fermi_level_with_spin_orbit_per_eV_per_atom": 1.15, "dimensions_of_bonding": 3, "is_polar": false, "nearest_neighbours_Å": {"Pt–Cu": 2.64, "Rh–Cu": 2.66}, "neighbours": {"Rh": "3 Cu (1 at 2.66 and 2 at 2.76 Å), 7 Pt at 2.66 to 2.75 Å and 2 Rh at 2.67 Å [cuboctahedron]", "Pt1": "2 Cu at 2.70 Å, 6 Pt (4 at 2.73 and 2 at 2.78 Å) and 4 Rh at 2.74 Å [cuboctahedron]", "Pt2": "3 Cu (1 at 2.64 and 2 at 2.66 Å), 3 Rh (1 at 2.66 and 2 at 2.71 Å) and 6 Pt (2 at 2.72, 1 at 2.78 and 3 at 2.82 Å) [cuboctahedron]", "Pt3": "3 Cu (2 at 2.66 and 1 at 2.67 Å), 7 Pt at 2.72 to 2.82 Å and 2 Rh at 2.72 and 2.75 Å [cuboctahedron]", "Cu": "7 Pt at 2.64 to 2.70 Å, 3 Rh (1 at 2.66 and 2 at 2.76 Å) and 2 Cu at 2.73 Å [cuboctahedron]"}, "lowest_mixture_of_other_formulas": [{"formula": "RhPt2Cu", "space_group": "Cmmm", "share_of_atoms": 0.518, "formation_energy_eV_per_atom": -0.12, "structure_is_from": "Alexandria"}, {"formula": "Pt3Cu", "space_group": "Cmmm", "share_of_atoms": 0.37, "formation_energy_eV_per_atom": -0.141, "structure_is_from": "Alexandria"}, {"formula": "Rh5Pt", "space_group": "Cmmm", "share_of_atoms": 0.111, "formation_energy_eV_per_atom": -0.017, "structure_is_from": "Alexandria"}], "energy_above_that_mixture_meV_per_atom": 63}, "structure": {"cell": {"a": 11.438, "b": 3.87, "c": 6.085, "beta": 108.27}, "sites": [["Rh", "4i", 0.3314, 0, 0.0075], ["Pt", "2a", 0, 0, 0], ["Pt", "4i", 0.1182, 0, 0.6651], ["Pt", "4i", 0.4386, 0, 0.666], ["Cu", "4i", 0.2214, 0, 0.3335]], "relaxed_in": "r²SCAN", "before_relaxation": {"source": "a calculated one from the Alexandria database", "space_group": "C2/m", "cell": {"a": 11.59, "b": 3.914, "c": 6.126, "beta": 108.53}, "sites": [["Rh", "4i", 0.332, 0, 0.0074], ["Pt", "2a", 0, 0, 0], ["Pt", "4i", 0.1179, 0, 0.6651], ["Pt", "4i", 0.4391, 0, 0.6656], ["Cu", "4i", 0.2215, 0, 0.3338]]}}, "notes_on_the_results": {"notes": ["DFT often gives a metal weak moments that the real one lacks, so this one's may not be real.", "Spin–orbit coupling takes its largest spin moment from 0.60 to 0.40 μB."]}, "run_times": {"relaxation_and_ground_state": ["The learned potential PET-MAD, first guess at the structure, which DFT may not use (9 atoms): 12 s on 4 vCPUs (AMD EPYC).", "r²SCAN single point, 2 runs (9 atoms): 12 s (270 k-points, light settings) and 15 s (72 k-points, spin-polarised) on 4 vCPUs.", "r²SCAN single point, 16 runs (spin-polarised): from 9 s (9 atoms, 270 k-points, light settings) to 40 s (18 atoms, 432 k-points) on 16 vCPUs (AMD EPYC), summing to 5.7 min.", "r²SCAN relaxation, 3 runs (spin-polarised, 5 steps): from 20 s (9 atoms, 288 k-points) to 79 s (18 atoms, 432 k-points) on 16 vCPUs (AMD EPYC), summing to 2.0 min.", "r²SCAN single point, 2 runs (18 atoms, spin-polarised, light settings): 45 s (135 k-points) and 45 s (144 k-points) on 16 vCPUs (AMD EPYC).", "r²SCAN single point with band energies (18 atoms, 432 k-points, bands at 253 k-points, spin-polarised): 88 s on 16 vCPUs (AMD EPYC).", "r²SCAN single point with density of states (18 atoms, 108 k-points, 864-point k-mesh for the density of states, spin-polarised): 55 s on 16 vCPUs (AMD EPYC).", "r²SCAN+SOC single point with density of states (18 atoms, 108 k-points, 864-point k-mesh for the density of states): 3.7 min on 16 vCPUs (AMD EPYC).", "Together these used 4.1 vCPU-hours."]}}